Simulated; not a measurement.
{"material": "perovskite BaTiO₃ with 2 Nd for Ba and 2 Al for Ti in 8 formula units, with its cations in a quasi-random order, stress-free", "wanted": "its permittivity, soft modes and gap, as a capacitor's dielectric", "series": ["perovskite ATiO₃ with 2 Nd for A and 2 Al for Ti in 8 formula units, with its cations in a quasi-random order, stress-free: A changes", "perovskite BaTiO₃ with 2 M for Ba and 2 Al for Ti in 8 formula units, with its cations in a quasi-random order, stress-free: M changes", "perovskite BaTiO₃ with n times 1 Nd for Ba and 1 Al for Ti, with its cations in a quasi-random order, stress-free: the share changes"], "method": "Plane-wave PAW DFT in VASP 6.6.1 (a patched build, r10), at 0 K and without spin, in a neutral periodic cell, Ba₆Nd₂Ti₆Al₂O₂₄. It has a cutoff of 600 eV, mostly the GW potentials, a correction for Pulay stress, and 8 k-points, moved a quarter of a step off Γ. The 4f shell of Nd is held in the core. Its cations' order is the one in that cell whose pair correlations are nearest to a random alloy's. The learned potential PET-MAD searched for distortions from 34 shaken starts, and PBEsol relaxed its lowest minimum. As the cell repeats, its added Nd and Al atoms form endless rows of sites under 4 Å apart. Each functional relaxed the atoms and the lattice itself, and went on downhill wherever a vibration at Γ was unstable, alone or with a strain, whose stiffness was taken from the learned potential. So only distortions with this cell's period were tried. Force constants are by central differences: along all 117 directions in PBEsol, and along the soft and polar ones (13 in r²SCAN+rVV10 and 16 in the LDA) in the others, with PBEsol's between the rest. Optical permittivities and Born charges are by perturbation theory, which VASP doesn't have for meta-GGAs. So each permittivity that is labelled r²SCAN+rVV10 has that functional's structure and forces, but PBEsol's optical part and Born charges on that structure. For fields of 1 MV/cm, the atoms are relaxed at fixed strain under the field's forces on their zero-field Born charges, with the symmetry that the field leaves. Gaps are on a finer mesh through Γ. A hybrid's is for the r²SCAN+rVV10 structure, as PBEsol's gap there plus the hybrid's change from it on a coarse mesh. The dielectric-dependent hybrid is PBE0 with its share of exact exchange set to 1 over PBEsol's mean optical permittivity there.", "definitions": "Permittivities are relative and at fixed strain, for one domain with classical ions at 0 K, and have no part from moving walls, hopping defects or carriers. a, b and c are the conventional axes of the ideal perovskite structure, as this cell deforms them. Where it shears them, values along a, b and c are along the three perpendicular directions that lie nearest to them. A mean is a third of the trace. A numerical range is for every force constant being 0.1 eV/Å² stiffer or softer, and a permittivity is given as over a value where a direction that carries a dipole is too flat to resolve. The permittivity between two fields is the change in electric displacement over the change in field, each applied to the relaxed cell. An axis's soft mode is the lowest transverse vibration that gives at least a tenth of the ions' permittivity along it, or else the one that gives most. Where several give about a tenth, a slight change in the forces can change which that is. A negative frequency is an imaginary one. A polar distortion is one that allows a polarisation which the ions on their ideal sites wouldn't, and may be only a dopant's off-centring. Shifts are from the nearest ideal sites, less the anions' mean shift. Their polarisation has no part from the electrons, and includes that of the atoms that move around a dopant or vacancy, which isn't ferroelectricity. Space groups hold within 0.012 Å, and coordinations are Hoppe's effective ones. A cell's framework is the bonds of the cations on Ti's sites, up to 1.3 times each one's mean length. The cell counts as its phase while it keeps most of the ideal framework's bonds, gains few others, and keeps roughly its shape, so it may be tilted, distorted, or rebuilt around a dopant.", "known_errors": ["Against measurements, where the first method is judged by marks that were set beforehand. In these checks alone, a cell with any polar distortion counts as having a 1/ε of 0, since none of the measured crystals is ferroelectric.", "1/ε of titanates and KTaO₃ at room temperature, in r²SCAN+rVV10, PBEsol and the LDA: 5 values are off by a mean 46%, 61% and 32%, or with signs −43%, −61% and −12% (mark 20%). That misses. Scored again afterwards, with each polar cell's own permittivity: 5 values are off by a mean 36%, 42% and 32%, or with signs −33%, −41% and −12%.", "1/ε of rutile, titanates and BaZrO₃ under 50 K, in r²SCAN+rVV10, PBEsol and the LDA: 6 values are off by a mean 32%, 49% and 31%, or with signs −27%, −49% and −2.7% (mark 20%). That misses.", "1/ε between undoped oxides or their axes, in r²SCAN+rVV10, PBEsol and the LDA: 20 changes are off by 23%, 24% and 26% of their mean size (mark 50%); the sign is right in 20, 20 and 20 of 20 (mark 80%). That passes. Scored again afterwards, with each polar cell's own permittivity: 20 changes are off by 24%, 26% and 26% of their mean size; the sign is right in 20, 19 and 20 of 20.", "1/ε with doping or alloying, in rutile, perovskites and MgO, where Al in rutile has only a sign, in r²SCAN+rVV10, PBEsol and the LDA: 7 changes are off by 132%, 122% and 136% of their mean size (mark 50%); the sign is right in 8, 5 and 7 of 10 (mark 80%). That misses. Scored again afterwards, with each polar cell's own permittivity: 7 changes are off by 62%, 72% and 63% of their mean size; the sign is right in 8, 6 and 7 of 10.", "Whether a crystal, alloy or strained film is ferroelectric when cold, in r²SCAN+rVV10, PBEsol and the LDA: it's right in 17, 15 and 17 of 19 (mark 80%). That passes.", "SrTiO₃'s permittivity between ±1 MV/cm at room temperature, from a fit that is probably extrapolated, and which of two directions in rutile a field lowers more, in r²SCAN+rVV10, PBEsol and the LDA: 1 value is off by 39%, 54% and 17%, or with signs 39%, 54% and 17% (mark 30%); the sign is right in 1, 1 and 1 of 1 (mark 100%). That misses.", "Undoped oxides' soft modes at room temperature, in r²SCAN+rVV10, PBEsol and the LDA: 11 values are off by a mean 17%, 27% and 15%, or with signs −14%, −27% and −9% (mark 15%). That misses.", "Undoped oxides' lattice constants at room temperature, in r²SCAN+rVV10, PBEsol and the LDA: 12 values are off by a mean 0.2%, 0.3% and 1.2%, or with signs −0.2%, −0.3% and −1.2% (mark 0.5%). That passes.", "Undoped oxides' optical permittivity, which for the first method is PBEsol's on its structure, in r²SCAN+rVV10, PBEsol and the LDA: 7 values are off by a mean 15%, 16% and 15%, or with signs 15%, 16% and 15% (mark 10%). That misses.", "Undoped oxides' gaps, mostly optical ones, in HSE06, the dielectric-dependent hybrid, r²SCAN+rVV10, PBEsol and the LDA: 18 values are off by a mean 8%, 6%, 29%, 42% and 40%, or with signs −2.6%, 3.0%, −29%, −42% and −40% (mark 10%); 11 changes are off by 38%, 20%, 38%, 48% and 43% of their mean size (mark 50%); the sign is right in 10, 11, 10, 9 and 10 of 11 (mark 80%). That passes.", "A ferroelectric cell's permittivity is that of one frozen domain. So a dopant or strain that makes it more polar can lower it here, and yet raise it at room temperature, by bringing the Curie point nearer. No such permittivity has a check against measurements.", "A finer k-mesh moved a soft mode's force constant by up to 0.1 eV/Å² in rutile, anatase and SrTiO₃, which is about 3% of a permittivity of 100, and 30% of one of 1,000. Equivalent axes can differ by as much. Four cases were repeated whole on finer meshes, which moved their gaps by under 1%.", "In the first 63 repeats in Quantum ESPRESSO, with other potentials, PBEsol's 1/ε differed by a median 3%. Soft crystals differed more: KTaO₃'s permittivity was about 330 here and 2,500 there, and BaO's 109 and 75.", "A doped cell is one arrangement, and not an average over them. So the arrangement, and the cell's shape, can decide the sign of a change, and of a trend with the share.", "The learned potential slightly favours polar forms. Of the first 135 cells that were searched again from another seed, two ended lower, by 1 and 4 meV per formula unit. "], "doubts": ["Some of these results are doubtful; see the notes after them."], "static_permittivity_along_a_b_c": {"r²SCAN+rVV10": [237, 66.8, 66.8], "PBEsol": [310, 66.5, 66.5], "LDA": [510, 81.0, 81.0]}, "mean_static_permittivity": {"r²SCAN+rVV10": 123, "PBEsol": 148, "LDA": 224}, "principal_static_permittivities": {"r²SCAN+rVV10": [53.2, 76.9, 240], "PBEsol": [50.8, 78.9, 314], "LDA": [69.3, 91.6, 510]}, "optical_permittivity_along_a_b_c": {"PBEsol on the r²SCAN+rVV10 structure": [5.97, 5.83, 5.83], "PBEsol": [5.97, 5.81, 5.81], "LDA": [6.03, 5.91, 5.91]}, "along a (the most polarisable axis in PBEsol)": {"static_permittivity's_numerical_range": {"r²SCAN+rVV10": [211, 270], "PBEsol": [264, 379], "LDA": [390, 750]}, "permittivity_between_fields_of_±1_MV_per_cm": {"r²SCAN+rVV10": 170, "PBEsol": 176, "LDA": 161}, "polarisation_gained_in_each_field_uC_per_cm2": {"r²SCAN+rVV10": [10.28, 19.69], "PBEsol": [11.33, 19.63], "LDA": [12.39, 15.86]}, "energy_stored_in_each_field_J_per_cm3": {"r²SCAN+rVV10": [4.33, 4.5], "PBEsol": [4.62, 5.04], "LDA": [4.76, 5.09]}}, "soft_mode_along_a_b_c_per_cm": {"r²SCAN+rVV10": [62, 94, 94], "PBEsol": [52, 86, 86], "LDA": [43, 92, 92]}, "its_share_of_the_ions'_permittivity": {"r²SCAN+rVV10": [0.54, 0.14, 0.14], "PBEsol": [0.64, 0.16, 0.16], "LDA": [0.83, 0.16, 0.16]}, "the_cell's_lowest_and_highest_optical_vibration_per_cm": {"PBEsol": [52, 799]}, "gap_eV": {"r²SCAN+rVV10": 2.3, "PBEsol": 1.97, "LDA": 1.84, "HSE06": 3.41, "dielectric-dependent hybrid": 3.44}, "dielectric-dependent_hybrid's_share_of_exact_exchange": 0.17, "space_group": {"r²SCAN+rVV10": "Cm, with a polar distortion", "PBEsol": "Cm, with a polar distortion", "LDA": "Cm, with a polar distortion"}, "a_b_c_A": {"r²SCAN+rVV10": [3.929, 3.938, 3.938], "PBEsol": [3.916, 3.931, 3.931], "LDA": [3.887, 3.893, 3.893]}, "angles_deg": {"r²SCAN+rVV10": [90.0, 90.0, 90.0], "PBEsol": [90.1, 90.0, 90.0], "LDA": [90.1, 90.0, 90.0]}, "volume_per_formula_unit_A3": {"r²SCAN+rVV10": 60.93, "PBEsol": 60.52, "LDA": 58.89}, "mean_polar_shift_of_Ti_along_a_b_c_A": {"r²SCAN+rVV10": [0.023, 0.047, -0.047], "PBEsol": [0.019, 0.05, -0.05], "LDA": [0.008, 0.034, -0.034]}, "polarisation_of_the_ions'_shifts_by_formal_charges_uC_per_cm2": {"r²SCAN+rVV10": 11.0, "PBEsol": 12.2, "LDA": 8.8}, "mean_angle_at_the_anions_that_join_octahedra_deg": {"r²SCAN+rVV10": 175.0, "PBEsol": 174.8, "LDA": 175.6}, "what_explains_them_in_r²SCAN+rVV10": {"by_element": {"Nd": {"mean_bond_A": 2.654, "shortest_bond_A": 2.455, "coordination": 10.8, "largest_shift_A": 0.23, "mean_PBEsol_born_charge_along_a_b_c_e": [4.3, 4.09, 4.09]}, "Ba": {"mean_bond_A": 2.807, "shortest_bond_A": 2.742, "coordination": 11.9, "largest_shift_A": 0.05, "mean_PBEsol_born_charge_along_a_b_c_e": [2.82, 2.86, 2.86]}, "Ti": {"mean_bond_A": 1.96, "shortest_bond_A": 1.874, "coordination": 5.8, "largest_shift_A": 0.13, "mean_PBEsol_born_charge_along_a_b_c_e": [6.88, 6.28, 6.28]}, "Al": {"mean_bond_A": 1.965, "shortest_bond_A": 1.949, "coordination": 6.0, "largest_shift_A": 0.01, "mean_PBEsol_born_charge_along_a_b_c_e": [3.08, 3.94, 3.94]}, "O": {"largest_shift_A": 0.15, "mean_PBEsol_born_charge_along_a_b_c_e": [-3.04, -2.96, -2.96]}}, "framework's_bonds": {"ideal": 48, "lost": 0, "new": 0}, "valence_edge": {"over_the_mean_potential_at_the_oxygen_cores_eV": 122.2, "elements'_shares": {"O": 0.98}}, "conduction_edge": {"over_the_mean_potential_at_the_oxygen_cores_eV": 124.49, "elements'_shares": {"Ti": 0.93, "O": 0.06}}}, "changes": {"from": "perovskite BaTiO₃, stress-free", "1000 over the mean static permittivity": {"r²SCAN+rVV10": -12.4, "PBEsol": -11.1, "LDA": -6.7, "methods_agree_on_the_sign": "yes"}, "the permittivity between fields of ±1 MV/cm along the most polarisable axis": {"r²SCAN+rVV10": 116.6, "PBEsol": 109.6, "LDA": -98.0, "methods_agree_on_the_sign": "no"}, "the gap, in eV": {"r²SCAN+rVV10": -0.45, "PBEsol": -0.35, "LDA": -0.29, "HSE06": -0.46, "dielectric-dependent hybrid": -0.44, "methods_agree_on_the_sign": "yes"}}, "r²SCAN+rVV10_structure": {"cell_A": [[7.857, 0.001, -0.001], [0.001, 7.877, -0.003], [-0.001, -0.003, 7.877]], "fractional_positions": {"Nd": "0.0023 0.0182 0.9818; 0.5023 0.0182 0.9818", "Ba": "0.0004 0.0039 0.5023; 0.0004 0.4977 0.9961; 0.0005 0.4964 0.5036; 0.5004 0.0039 0.5023; 0.5004 0.4977 0.9961; 0.5005 0.4964 0.5036", "Ti": "0.2510 0.2534 0.2507; 0.2540 0.7587 0.2413; 0.2510 0.7493 0.7466; 0.7510 0.2534 0.2507; 0.7540 0.7587 0.2413; 0.7510 0.7493 0.7466", "Al": "0.2504 0.2487 0.7513; 0.7504 0.2487 0.7513", "O": "0.2498 0.2333 0.9982; 0.9992 0.2360 0.2376; 0.2479 0.9966 0.2409; 0.2501 0.2471 0.5001; 0.0001 0.2385 0.7615; 0.2498 0.0018 0.7667; 0.2479 0.7591 0.0034; 0.9975 0.7522 0.2478; 0.2491 0.4943 0.2476; 0.2491 0.7524 0.5057; 0.9992 0.7624 0.7640; 0.2501 0.4999 0.7529; 0.7498 0.2333 0.9982; 0.4992 0.2360 0.2376; 0.7479 0.9966 0.2409; 0.7501 0.2471 0.5001; 0.5001 0.2385 0.7615; 0.7498 0.0018 0.7667; 0.7479 0.7591 0.0034; 0.4975 0.7522 0.2478; 0.7491 0.4943 0.2476; 0.7491 0.7524 0.5057; 0.4992 0.7624 0.7640; 0.7501 0.4999 0.7529"}}, "notes_on_the_results": {"doubts": ["In the LDA a vibration that carries a dipole is so soft that the static permittivity along a (the most polarisable axis in PBEsol) is uncertain by more than 20%.", "In r²SCAN+rVV10 and PBEsol a field of 1 MV/cm seems to switch the cell to another polarisation or form, which may even lie slightly lower, so the permittivity between the fields includes that jump, and may not be reversible.", "In r²SCAN+rVV10, PBEsol and the LDA the cell is polar, so its permittivity may be a frozen ferroelectric's, and far from that at room temperature."]}, "run_times": ["a search with the learned potential PET-MAD, 3 runs (20 to 40 atoms): 71 to 138 s each on 16 vCPUs (AMD EPYC, Intel Xeon).", "PBEsol relaxation in VASP, 3 runs (40 atoms): 460 to 1,302 s each on 32 vCPUs (AMD EPYC, Intel Xeon).", "PBEsol forces on displaced atoms in VASP, 4 runs (40 atoms): 1,277 to 2,192 s each on 32 vCPUs (AMD EPYC, Intel Xeon).", "r²SCAN+rVV10 relaxation in VASP, 2 runs (40 atoms): 1,558 to 1,693 s each on 32 vCPUs (AMD EPYC).", "PBEsol permittivity and Born charges by perturbation theory in VASP, 2 runs (40 atoms): 2,505 to 2,824 s each on 32 vCPUs (AMD EPYC, Intel Xeon).", "r²SCAN+rVV10 forces on displaced atoms in VASP, 3 runs (40 atoms): 1,079 to 1,509 s each on 32 vCPUs (AMD EPYC).", "r²SCAN+rVV10 relaxation under constant forces in VASP, 4 runs (40 atoms): 1,168 to 2,180 s each on 32 vCPUs (AMD EPYC).", "r²SCAN+rVV10 levels on a fine mesh in VASP (40 atoms): 578 s on 32 vCPUs (Intel Xeon).", "PBEsol relaxation under constant forces in VASP, 2 runs (40 atoms): 463 to 787 s each on 32 vCPUs (AMD EPYC, Intel Xeon).", "PBEsol levels on a fine mesh in VASP, 2 runs (40 atoms): 543 to 555 s each on 32 vCPUs (AMD EPYC).", "LDA relaxation in VASP (40 atoms): 495 s on 32 vCPUs (AMD EPYC).", "LDA forces on displaced atoms in VASP, 2 runs (40 atoms): 584 to 1,085 s each on 32 vCPUs (AMD EPYC, Intel Xeon).", "LDA permittivity and Born charges by perturbation theory in VASP (40 atoms): 1,805 s on 32 vCPUs (AMD EPYC).", "LDA relaxation under constant forces in VASP, 2 runs (40 atoms): 588 to 1,056 s each on 32 vCPUs (AMD EPYC).", "LDA levels on a fine mesh in VASP (40 atoms): 496 s on 32 vCPUs (AMD EPYC).", "HSE06 single point in VASP, 3 runs (20 to 40 atoms): 289 to 1,861 s each on 32 vCPUs (AMD EPYC).", "dielectric-dependent hybrid single point in VASP (40 atoms): 1,097 s on 32 vCPUs (Intel Xeon).", "PBEsol relaxation in VASP, 6 runs (20 atoms): 75 to 265 s each on 16 vCPUs (AMD EPYC, Intel Xeon).", "PBEsol forces on displaced atoms in VASP, 4 runs (20 atoms): 328 to 845 s each on 16 vCPUs (AMD EPYC).", "r²SCAN+rVV10 relaxation in VASP, 4 runs (20 atoms): 366 to 1,280 s each on 16 vCPUs (AMD EPYC).", "PBEsol permittivity and Born charges by perturbation theory in VASP, 2 runs (20 atoms): 369 to 1,120 s each on 16 vCPUs (AMD EPYC, Intel Xeon).", "r²SCAN+rVV10 forces on displaced atoms in VASP, 8 runs (20 atoms): 351 to 859 s each on 16 vCPUs (AMD EPYC).", "LDA relaxation in VASP, 3 runs (20 atoms): 174 to 432 s each on 16 vCPUs (AMD EPYC, Intel Xeon).", "LDA forces on displaced atoms in VASP, 4 runs (20 atoms): 147 to 547 s each on 16 vCPUs (AMD EPYC, Intel Xeon).", "PBEsol levels on a fine mesh in VASP, 2 runs (20 atoms): 79 to 291 s each on 16 vCPUs (AMD EPYC)."]}